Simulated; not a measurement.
{"formula": "BaSr3Pd", "space_group": "Pmn2_1", "property": "magnetic ground state among collinear orders", "method": {"name": "r²SCAN+rVV10", "program": "dft", "known_error": "On metals with no moment on V to Ni or in an f shell in our tests, it told rightly whether a magnet has a net moment or is an antiferromagnet in 4 of 7, gave moments to 7 of 18 that have no magnetic order, and made weak magnets' moments several times too large. Its competing phases and elements may have used any of our builds. Put on one zero, their energies agreed within 0.13 meV per atom in nine of ten, but about one magnetic run in fifty ended in another state."}, "caution": "Some of these results are doubtful; see the notes after them.", "structure": {"cell": {"a": 8.619, "b": 7.529, "c": 7.219}, "sites": [["Ba", "2a", 0, 0.167, 0], ["Sr", "2a", 0, 0.8229, 0.4869], ["Sr", "4b", 0.2489, 0.3405, 0.4915], ["Pd", "2a", 0, 0.5023, 0.2411]], "relaxed_in": "r²SCAN+rVV10", "starting_structure": "a calculated one from the Alexandria database"}, "values": {"magnetic_order": "ferromagnetic", "kind_of_order_is_decided_in_this_method": false, "net_moment_μB_per_formula_unit": 0.37, "magnetisation_T": 0.018, "spin_polarisation_at_fermi_level_percent": -10, "list_of_orders": [{"order": "parallel spins", "energy_meV_per_magnetic_atom": 0}, {"order": "no moments", "energy_meV_per_magnetic_atom": 8.2}]}, "ground_state": {"method": "r²SCAN+rVV10", "program": "dft", "energy_above_hull_meV_per_atom": 6}, "notes_on_the_results": {"notes": ["By their coarse meshes of k-points, the list's energies can be several meV off.", "The polarisation is averaged over about 0.1 eV, and is negative since it favours the minority spin.", "The magnetic order is undecided, since no order with opposed spins was tried. The values are for parallel spins. The moment lies between the atoms. DFT often gives a metal weak moments that the real one lacks, so this one's may not be real.", "This is the lowest state found from two collinear starts. The list's distances and energies, per Pd, are from rougher runs with fewer k-points, on the structure relaxed from parallel spins. With the two compared states relaxed and with the full k-points, the best other state lies 14.1 meV per Pd higher. Most of the moment lies outside the spheres of the atoms that count as magnetic, so these energies aren't couplings between those atoms' spins."]}}